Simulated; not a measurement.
{"formula": "SrSiP2", "space_group": "I-42d", "property": "dielectric response", "method": {"name": "r²SCAN perturbation theory, at 0 K", "program": "dft", "known_error": "In our tests against measurements, in r²SCAN, electronic permittivities of main-group and closed-shell compounds were typically 4% too high (65 crystals), and static ones under 20 were 4% off (85, mostly measured at room temperature)."}, "notes": ["The indices and the reflectance, at normal incidence, hold well below the gap and above the vibrations, and the polarisability is by Clausius and Mossotti's relation. A single permittivity is a mean over directions, and the single index and the reflectance follow from the mean electronic permittivity. The principal indices are listed lowest first, and the birefringence is their spread.", "Tensors have x along a and y in the plane of a and b, and a Born tensor is that of the atom at its site's listed position, with a row for each direction of the field.", "The listed frequencies are harmonic, at Γ and transverse, with each degenerate set given once. Stability away from Γ wasn't calculated.", "The static permittivity is for a cell that keeps its shape, so it leaves out any part from a piezoelectric strain.", "The remaining notes are on the crystal's structure and ground state.", "The gap in r²SCAN is typically 20 to 30% too narrow, by our tests."], "caution": "Some of these results are doubtful; see the notes after them.", "values": {"static_permittivity": 15.5, "electronic_permittivity": 8.5, "ionic_permittivity": 6.95, "refractive_index": 2.92, "principal_refractive_indices": [2.77, 2.987, 2.987], "birefringence": 0.217, "reflectance_below_the_gap": 0.239, "electronic_polarisability_Å3_per_formula_unit": 15.7, "static_permittivity_tensor": [[14.1, 0, 0], [0, 14.1, 0], [0, 0, 18.2]], "electronic_permittivity_tensor": [[8.92, 0, 0], [0, 8.92, 0], [0, 0, 7.67]], "born_charges_e": [{"site": "Sr", "mean": 2.45, "tensor": [[2.52, -0.05, 0], [0.05, 2.52, 0], [0, 0, 2.32]]}, {"site": "Si", "mean": 2.46, "tensor": [[2.87, -0.78, 0], [0.78, 2.87, 0], [0, 0, 1.64]]}, {"site": "P", "mean": -2.46, "tensor": [[-2.62, 0, 0], [0, -2.76, -0.11], [0, 0.11, -1.98]]}], "infrared_active_frequencies_cm-1": [87, 111, 143, 160, 218, 250, 434, 464, 489], "permittivity_that_each_adds": [2.86, 0.14, 0.56, 1.17, 0.51, 0.6, 0.15, 0.21, 0.75], "other_optical_frequencies_cm-1": [82, 155, 295, 299, 391, 403], "highest_polar_longitudinal_frequency_cm-1": 525}, "structure": {"cell": {"a": 6.85, "c": 7.84}, "sites": [["Sr", "4a", 0, 0, 0], ["Si", "4b", 0, 0, 0.5], ["P", "8d", 0.3424, 0.25, 0.125]], "relaxed_in": "r²SCAN", "starting_structure": "a calculated one from the Alexandria database"}, "ground_state": {"method": "r²SCAN", "program": "dft", "energy_above_hull_meV_per_atom": 15, "magnetic_order": "none"}, "notes_on_the_results": {"notes": ["The k-mesh may be coarse for the vibrations. It wasn't refined further, since a small error in their forces would change the static permittivity by under 4%.", "Of the 6.95 that the ions add to the mean permittivity, 2.86 comes from the vibration at 87 cm⁻¹ (kinetic energy 51% Sr, 34% P and 16% Si), 1.17 from that at 160 cm⁻¹ (64% P and 36% Sr) and 0.75 from that at 489 cm⁻¹ (51% Si and 49% P). The polar vibrations' mean frequency, weighted by what each adds and taken over inverse squares, is 119 cm⁻¹.", "The lowest optical vibration's kinetic energy is 99% Sr, and the highest one's 51% Si and 49% P.", "The remaining notes are on the crystal's structure and ground state.", "The crystal lies 15 meV per atom above another structure of this formula, one from Alexandria in space group C2/c."]}, "run_times": {"this_property": ["r²SCAN DFPT Γ-point phonons, permittivity and Born charges with their ground state (8 atoms, 5×5×5 k-mesh, further k-points of its own for the field's response): 13 s on 16 vCPUs (AMD EPYC)."]}}